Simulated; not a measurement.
{"formula": "VW6Cr", "space_group": "Cmmm", "property": "Bader charges", "method": {"name": "r²SCAN, with Bader's analysis of the density", "program": "our DFT code", "known_error": "In our tests on over 100 crystals, our DFT code's and VASP's mean charges of an element differed by 0.01 e in the median, and by about 0.3 e at most, in perchlorates, where our DFT code's match a calculation with all the electrons."}, "notes": ["Sites are numbered by element in the order of the structure's list, and are given only where an element's atoms differ by 0.05 e or more.", "A Bader charge is not an oxidation state: in a salt it's usually smaller, and in an alloy it also counts how the atoms share the space.", "Our own script averages the atoms' charges, and gives any maximum of the density on a bond between two like atoms of a non-metal or metalloid to those atoms.", "Electrons between the atoms, as in an electride, count as an atom's unless the density has a maximum there.", "The values leave out spin–orbit coupling.", "The remaining notes are on the crystal's structure and ground state.", "r²SCAN puts the magnetic metals Cr, Fe and Co too low in energy beside many of their compounds, so one that has been made can seem unstable, most of all where that element is among its competing phases."], "structure": {"cell": {"a": 6.233, "b": 8.793, "c": 4.398}, "sites": [["V", "2a", 0, 0, 0], ["W", "4e", 0.25, 0.25, 0], ["W", "4h", 0.2516, 0, 0.5], ["W", "4j", 0, 0.2494, 0.5], ["Cr", "2b", 0.5, 0, 0]], "relaxed_in": "r²SCAN", "starting_structure": "a calculated one from the Alexandria database"}, "values": {"mean_charges_e": {"V": 0.85, "W": -0.2, "Cr": 0.35}, "charges_of_unlike_sites_e": {"W1": -0.22, "W2": -0.22, "W3": -0.17}, "mean_basin_volumes_Å3": {"V": 10.0, "W": 16.5, "Cr": 11.2}}, "ground_state": {"method": "r²SCAN", "program": "our DFT code", "energy_above_hull_meV_per_atom": 76, "magnetic_order": "none"}, "run_times": {"this_property": ["Our DFT code, r²SCAN single point with Bader charges (8 atoms, 720 k-points): 46 s on 4 vCPUs (AMD EPYC)."]}}